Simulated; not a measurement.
{"formula": "BaZr4(PO4)6", "space_group": "R-3", "property": "point defect", "of": {"defect": "O vacancy", "site": ["O", "18f", -0.0201, 0.1818, 0.8013]}, "method": {"name": "HSE06 supercell at one k-point, with the atoms held where r²SCAN left them after a search in PBEsol, and corrected for its size", "program": "VASP 6.6.1, with our DFT code for the band gap and the permittivities, and pydefect 0.10.1 for the correction", "known_error": "Seven anion vacancies' levels were 0.5 eV from measured ones on average."}, "notes": ["The remaining notes are on the crystal's structure and ground state.", "The gap in r²SCAN is typically 20 to 30% too narrow, by our tests."], "caution": "Some of these results are doubtful; see the notes after them.", "structure": {"cell": {"a": 8.673, "c": 24.121}, "sites": [["Ba", "3a", 0, 0, 0], ["Zr", "6c", 0, 0, 0.1509], ["Zr", "6c", 0, 0, 0.3522], ["P", "18f", 0.0049, 0.2885, 0.7483], ["O", "18f", -0.0201, 0.1818, 0.8013], ["O", "18f", -0.0047, 0.8129, 0.9073], ["O", "18f", 0.0733, 0.223, 0.7002], ["O", "18f", 0.0573, 0.2194, 0.3989]], "relaxed_in": "r²SCAN", "starting_structure": "a measured one from the Crystallography Open Database"}, "values": {"stable_charges": null, "transition_levels": null}, "ground_state": {"method": "r²SCAN", "program": "our DFT code", "energy_above_hull_meV_per_atom": 0, "magnetic_order": "none"}, "notes_on_the_results": {"notes": ["Charges from +2 to −2 were calculated, in a supercell of 105 atoms whose images lie 9.5 Å apart. There, at one mean-value k-point, away from Γ, VASP relaxed twelve defect structures with PBEsol, and then, with r²SCAN, the best at each charge that the defect held. A relaxation stops, often at its first step in the second functional, once it is predicted to gain under 4 meV more in the first or 8 meV in the second, and that gain is counted. One that runs out of steps may have up to 50 meV left. The size correction (after Kumagai and Oba) uses a static permittivity of 9.3 to 12.1 by axis. Of three sites it is on the one that is lowest at a charge of +2, by 0.39 and 0.60 eV in PBEsol. Its other charges were started only there, and on another site its levels may differ. Of the four sites that O has, only three were calculated.", "VASP then ran HSE06 on five of the defect's structures and on the perfect cell, with the atoms held. Those are the states that were stable in r²SCAN or might become so, and the hybrid hasn't tested any other charge. The valence-band top is the perfect cell's highest level, moved by r²SCAN's step from its k-point to the true top, and the gap of 6.4 eV is HSE06's by our DFT code.", "Its levels in HSE06 aren't settled, since not every run finished soundly.", "Counting from the valence-band top, the study from r²SCAN's energies, in the same gap, has (+2/0) at 2.71 eV; (0/−1) at 5.59 eV.", "These further numbers aren't settled. By HSE06's own states, at +2, +1, 0 and −1, (+2/0) lies 2.77 eV above the valence-band top, and (0/−1) lies 0.82 eV below the conduction-band bottom."]}, "run_times": {"this_property": ["Our DFT code, r²SCAN single point (35 atoms, 25 k-points): 15 s on 4 vCPUs (AMD EPYC).", "Our DFT code, HSE06 single point with band energies (35 atoms, 16 k-points, bands at 2 k-points): 2.0 min on 16 vCPUs (AMD EPYC).", "Our DFT code, r²SCAN single point with band energies (35 atoms, 50 k-points, bands at 4 k-points): 12 s on 16 vCPUs (AMD EPYC).", "Our DFT code, r²SCAN DFPT Γ-point phonons, permittivity and Born charges with their ground state (35 atoms, 25 k-points, further k-points of its own for the field's response): 83 s on 16 vCPUs (AMD EPYC).", "pydefect, finite-size charge corrections, 17 runs: 2 to 3 s each on 4 vCPUs, summing to 48 s.", "Its runs, timed or not, include those on the perfect crystal, and the semilocal search for the defect's structures."]}}